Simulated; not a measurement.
{"formula": "NaZn2GaBr6", "space_group": "C2/c", "property": "relaxed structure and formation energy", "method": {"name": "r²SCAN+rVV10", "program": "dft"}, "notes": ["A learned potential took the relaxation's first steps, and DFT finished it. No distortion of lower symmetry was looked for, except any that an order of spins or orbitals brings, so the crystal may be unstable against one.", "The hull is built from a list of measured and predicted phases of these elements, in the same method. Most of those were relaxed by a learned potential and then loosely by DFT, which in a few left the potential's cell as it was.", "A label such as Br1 counts that element's sites, in the structure's order.", "The formation energy is relative to bcc Na, hcp Zn, α-Ga and solid Br₂.", "Our list of phases has no other structure of this formula, so none was compared.", "The gap of a halide in r²SCAN+rVV10 is typically 25 to 35% too narrow, by our tests."], "structure": {"cell": {"a": 13.573, "b": 12.906, "c": 6.916, "beta": 99.25}, "sites": [["Na", "4e", 0, 0.2238, 0.25], ["Zn", "8f", 0.1967, 0.0867, 0.7886], ["Ga", "4e", 0, 0.5981, 0.25], ["Br", "8f", 0.1258, 0.4042, 0.159], ["Br", "8f", 0.1278, 0.2368, 0.6238], ["Br", "8f", 0.137, 0.0705, 0.1058]], "relaxed_in": "r²SCAN+rVV10", "before_relaxation": {"source": "a calculated one from the Alexandria database", "space_group": "C2/c", "cell": {"a": 13.906, "b": 13.277, "c": 7.151, "beta": 100.68}, "sites": [["Na", "4e", 0, 0.2176, 0.25], ["Zn", "8f", 0.2008, 0.0857, 0.7801], ["Ga", "4e", 0, 0.6016, 0.25], ["Br", "8f", 0.1228, 0.4054, 0.1608], ["Br", "8f", 0.1264, 0.2338, 0.6236], ["Br", "8f", 0.1411, 0.0666, 0.0892]]}}, "values": {"formation_energy_eV_per_atom": -1.031, "energy_above_hull_meV_per_atom": 71, "cohesive_energy_eV_per_atom": 2.67, "band_gap_eV": 2.97, "gap_is_direct": false, "least_direct_gap_eV": 3.06, "density_g_per_cm3": 3.9, "volume_Å3_per_atom": 29.89, "magnetic_order": "none", "dimensions_of_bonding": 3, "is_polar": false, "nearest_neighbours_Å": {"Zn–Br": 2.36, "Na–Br": 2.88, "Ga–Br": 2.97}, "neighbours": {"Na": "6 Br (2 at 2.88, 2 at 2.99 and 2 at 3.01 Å) [NaBr₆ octahedron, angles 79 to 97°]", "Zn": "4 Br at 2.36 to 2.47 Å [ZnBr₄ tetrahedron, angles 105 to 111°]", "Ga": "6 Br (2 at 2.97, 2 at 3.06 and 2 at 3.15 Å) [GaBr₆ octahedron, angles 75 to 99°]", "Br1": "1 Zn at 2.38 Å, 1 Na at 3.01 Å and 2 Ga at 3.06 and 3.15 Å", "Br2": "1 Zn at 2.36 Å, 1 Na at 2.88 Å and 1 Ga at 2.97 Å", "Br3": "2 Zn at 2.46 and 2.47 Å (114° apart) and 1 Na at 2.99 Å"}, "lowest_mixture_of_other_formulas": [{"formula": "ZnBr2", "space_group": "I4_1/acd", "share_of_atoms": 0.525, "formation_energy_eV_per_atom": -1.011, "structure_is_from": "the Materials Project"}, {"formula": "NaGaBr3", "space_group": "P2_1/m", "share_of_atoms": 0.25, "formation_energy_eV_per_atom": -1.26, "structure_is_by_analogy": true}, {"formula": "Na2ZnBr4", "space_group": "Pnma", "share_of_atoms": 0.175, "formation_energy_eV_per_atom": -1.464, "structure_is_from": "the Materials Project"}, {"formula": "Ga", "share_of_atoms": 0.05}], "energy_above_that_mixture_meV_per_atom": 71}, "notes_on_the_results": {"notes": ["Through its 6 Br, Na shares edges with 3 Ga, and corners with 8 Zn. Through its 4 Br, Zn shares corners with 4 Na, 2 Zn (Zn–Br–Zn 114°) and 3 Ga. Through its 6 Br, Ga shares edges with 3 Na and 2 Ga, and corners with 6 Zn.", "No moments survive from a start with parallel spins.", "The band gap is indirect, from the zone-boundary point k = (1, 0, 0) to a point near k = (0.6, 0.06, −0.45). The least direct gap lies at the zone-boundary point k = (1, 0, 0). Here k is in the reciprocal axes of the conventional cell."], "on_the_method": {"known_error": "On compounds with a large volume per atom in our tests, it missed measured formation enthalpies by 0.06 eV per atom and volumes by 1.7% on average. Its competing phases and elements may have used any of our builds. Put on one zero, their energies agreed within 0.13 meV per atom in nine of ten, but about one magnetic run in fifty ended in another state."}}, "run_times": {"relaxation_and_ground_state": ["The learned potential PET-MAD, first guess at the structure, which DFT may not use (20 atoms): 14 s on 4 vCPUs (Intel Xeon).", "r²SCAN+rVV10 single point (20 atoms, 16 k-points, spin-polarised): 10 s on 16 vCPUs (Intel Xeon).", "r²SCAN+rVV10 relaxation, 2 runs (20 atoms): 11 s (75 k-points, 2 steps) and 15 s (16 k-points, 8 steps) on 16 vCPUs (Intel Xeon).", "r²SCAN+rVV10 single point with band energies, 4 runs (20 atoms, 24 k-points): from 7 s (bands at 15 k-points) to 43 s (bands at 59 k-points) on 16 vCPUs (Intel Xeon), summing to 72 s.", "Together these used 30 vCPU-minutes."]}}